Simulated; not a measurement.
{"series": "On CdF₂(111), one Cd atom takes one C₂H₅ after another", "what_changes": "their number", "about": "These values are gathered from the members' own records, and the series may have further members that aren't given here. A pair of members is compared in the methods that have both. The methods disagree on it if two put it in opposite orders, each by more than any stated margin, and it's otherwise too close to tell if one is within that margin. Signs are counted likewise. A percentage is null where the mean size is within the margin. Agreement between methods doesn't show that they're right.", "quantities": [{"quantity": "the energy of the whole removal from this site, in eV", "methods_and_checks": ["A model of a step in thermal atomic layer etching. Materials and reagents are varied systematically, so this pair needn't be a known or workable etch. Each value is the energy of its equation's right side less the left, so a large positive one is a very unfavourable step. What isn't in square brackets is a gas. Each gas is the one written molecule, though some would condense or form dimers, as those of Al and Ga do strongly. Plane-wave PAW DFT, with no zero-point terms. Learned potentials proposed the structures, r²SCAN+rVV10 converged them, and any other method is a single point on those. RPBE has no dispersion term, so can put a state that dispersion binds, as it does a large adsorbed molecule, far too high. This sort missed our check against the temperatures at which chlorosilanes and TiCl₄ begin to etch fluoride powders, which tests only an order. Over 17 cases, the energy of an atom's whole removal from one flat face in r²SCAN+rVV10 put 28 of 38 like pairs (74%) in the measured order, where the mark was 75% and chance gives 50%. Those cases rest on seven slabs, and no other ligand or sort of surface was tested. With two or more ligands on the atom, one search alone can miss a far lower form. "], "members": [{"member": "1", "note": "[surface] + C₂H₆ → [vacancy] + CdF(C₂H₅) + HF.", "r²SCAN+rVV10": 5.33, "HSE06-D3(BJ)": 4.66, "rev-vdW-DF2": 4.23, "RPBE": 2.95, "ωB97M-V": 5.26}, {"member": "2", "note": "[surface] + 2 C₂H₆ → [vacancy] + Cd(C₂H₅)₂ + 2 HF.", "r²SCAN+rVV10": 6.5, "HSE06-D3(BJ)": 5.69, "rev-vdW-DF2": 5.34, "RPBE": 4.11, "ωB97M-V": 6.36}], "agreement": {"margin": 0.03, "all methods but RPBE": {"on_each_member's_sign": {"agree": 2, "disagree": 0}, "on_each_pair's_order": {"agree": 1, "disagree": 0}}, "all methods": {"on_each_member's_sign": {"agree": 2, "disagree": 0}, "on_each_pair's_order": {"agree": 1, "disagree": 0}}, "HSE06-D3(BJ) against r²SCAN+rVV10": {"on_each_member's_sign": {"agree": 2, "disagree": 0}, "on_each_pair's_order": {"agree": 1, "disagree": 0}, "mean_difference": -0.74, "mean_absolute_difference_as_percent_of_the_mean_size": 12.5, "mean_absolute_difference_in_changes_between_members_as_percent_of_their_mean_size": 12.0}, "rev-vdW-DF2 against r²SCAN+rVV10": {"on_each_member's_sign": {"agree": 2, "disagree": 0}, "on_each_pair's_order": {"agree": 1, "disagree": 0}, "mean_difference": -1.13, "mean_absolute_difference_as_percent_of_the_mean_size": 19.1, "mean_absolute_difference_in_changes_between_members_as_percent_of_their_mean_size": 5.1}, "ωB97M-V against r²SCAN+rVV10": {"on_each_member's_sign": {"agree": 2, "disagree": 0}, "on_each_pair's_order": {"agree": 1, "disagree": 0}, "mean_difference": -0.105, "mean_absolute_difference_as_percent_of_the_mean_size": 1.8, "mean_absolute_difference_in_changes_between_members_as_percent_of_their_mean_size": 6.0}, "RPBE against r²SCAN+rVV10": {"on_each_member's_sign": {"agree": 2, "disagree": 0}, "on_each_pair's_order": {"agree": 1, "disagree": 0}, "mean_difference": -2.38, "mean_absolute_difference_as_percent_of_the_mean_size": 40.3, "mean_absolute_difference_in_changes_between_members_as_percent_of_their_mean_size": 0.9}}}, {"quantity": "the energy of the whole removal from the bulk crystal, in eV", "methods_and_checks": ["A model of a step in thermal atomic layer etching. Materials and reagents are varied systematically, so this pair needn't be a known or workable etch. Each value is the energy of its equation's right side less the left, so a large positive one is a very unfavourable step. What isn't in square brackets is a gas. Each gas is the one written molecule, though some would condense or form dimers, as those of Al and Ga do strongly. Plane-wave PAW DFT, with no zero-point terms. Learned potentials proposed the structures, r²SCAN+rVV10 converged them, and any other method is a single point on those. RPBE has no dispersion term, so can put a state that dispersion binds, as it does a large adsorbed molecule, far too high. This sort missed our check against the temperatures at which chlorosilanes and TiCl₄ begin to etch fluoride powders, which tests only an order. Over 17 cases, the energy of an atom's whole removal from one flat face in r²SCAN+rVV10 put 28 of 38 like pairs (74%) in the measured order, where the mark was 75% and chance gives 50%. Those cases rest on seven slabs, and no other ligand or sort of surface was tested. With two or more ligands on the atom, one search alone can miss a far lower form. "], "members": [{"member": "1", "note": "[Cd's share of the crystal] + C₂H₆ → CdF(C₂H₅) + HF.", "r²SCAN+rVV10": 3.85, "HSE06-D3(BJ)": 3.39, "rev-vdW-DF2": 2.98, "RPBE": 2.04, "ωB97M-V": 3.74}, {"member": "2", "note": "[Cd's share of the crystal] + 2 C₂H₆ → Cd(C₂H₅)₂ + 2 HF.", "r²SCAN+rVV10": 5.02, "HSE06-D3(BJ)": 4.42, "rev-vdW-DF2": 4.09, "RPBE": 3.2, "ωB97M-V": 4.84}], "agreement": {"margin": 0.03, "all methods but RPBE": {"on_each_member's_sign": {"agree": 2, "disagree": 0}, "on_each_pair's_order": {"agree": 1, "disagree": 0}}, "all methods": {"on_each_member's_sign": {"agree": 2, "disagree": 0}, "on_each_pair's_order": {"agree": 1, "disagree": 0}}, "HSE06-D3(BJ) against r²SCAN+rVV10": {"on_each_member's_sign": {"agree": 2, "disagree": 0}, "on_each_pair's_order": {"agree": 1, "disagree": 0}, "mean_difference": -0.53, "mean_absolute_difference_as_percent_of_the_mean_size": 12.0, "mean_absolute_difference_in_changes_between_members_as_percent_of_their_mean_size": 12.0}, "rev-vdW-DF2 against r²SCAN+rVV10": {"on_each_member's_sign": {"agree": 2, "disagree": 0}, "on_each_pair's_order": {"agree": 1, "disagree": 0}, "mean_difference": -0.9, "mean_absolute_difference_as_percent_of_the_mean_size": 20.3, "mean_absolute_difference_in_changes_between_members_as_percent_of_their_mean_size": 5.1}, "ωB97M-V against r²SCAN+rVV10": {"on_each_member's_sign": {"agree": 2, "disagree": 0}, "on_each_pair's_order": {"agree": 1, "disagree": 0}, "mean_difference": -0.145, "mean_absolute_difference_as_percent_of_the_mean_size": 3.3, "mean_absolute_difference_in_changes_between_members_as_percent_of_their_mean_size": 6.0}, "RPBE against r²SCAN+rVV10": {"on_each_member's_sign": {"agree": 2, "disagree": 0}, "on_each_pair's_order": {"agree": 1, "disagree": 0}, "mean_difference": -1.81, "mean_absolute_difference_as_percent_of_the_mean_size": 40.9, "mean_absolute_difference_in_changes_between_members_as_percent_of_their_mean_size": 0.9}}}, {"quantity": "the energy of the whole removal from this site by that reagent, in eV", "methods_and_checks": ["A model of a step in thermal atomic layer etching. Materials and reagents are varied systematically, so this pair needn't be a known or workable etch. Each value is the energy of its equation's right side less the left, so a large positive one is a very unfavourable step. What isn't in square brackets is a gas. Each gas is the one written molecule, though some would condense or form dimers, as those of Al and Ga do strongly. Plane-wave PAW DFT, with no zero-point terms. Learned potentials proposed the structures, r²SCAN+rVV10 converged them, and any other method is a single point on those. RPBE has no dispersion term, so can put a state that dispersion binds, as it does a large adsorbed molecule, far too high. This sort missed our check against the temperatures at which chlorosilanes and TiCl₄ begin to etch fluoride powders, which tests only an order. Over 17 cases, the energy of an atom's whole removal from one flat face in r²SCAN+rVV10 put 28 of 38 like pairs (74%) in the measured order, where the mark was 75% and chance gives 50%. Those cases rest on seven slabs, and no other ligand or sort of surface was tested. With two or more ligands on the atom, one search alone can miss a far lower form. "], "members": [{"member": "1", "note": "[surface] + Zn(C₂H₅)₂ → [vacancy] + CdF(C₂H₅) + ZnF(C₂H₅).", "r²SCAN+rVV10": 4.01, "HSE06-D3(BJ)": 3.44, "rev-vdW-DF2": 2.96, "RPBE": 1.67, "ωB97M-V": 4.0}, {"member": "2", "note": "[surface] + 2 Zn(C₂H₅)₂ → [vacancy] + Cd(C₂H₅)₂ + 2 ZnF(C₂H₅).", "r²SCAN+rVV10": 3.86, "HSE06-D3(BJ)": 3.26, "rev-vdW-DF2": 2.81, "RPBE": 1.55, "ωB97M-V": 3.83}], "agreement": {"margin": 0.03, "all methods but RPBE": {"on_each_member's_sign": {"agree": 2, "disagree": 0}, "on_each_pair's_order": {"agree": 1, "disagree": 0}}, "all methods": {"on_each_member's_sign": {"agree": 2, "disagree": 0}, "on_each_pair's_order": {"agree": 1, "disagree": 0}}, "HSE06-D3(BJ) against r²SCAN+rVV10": {"on_each_member's_sign": {"agree": 2, "disagree": 0}, "on_each_pair's_order": {"agree": 1, "disagree": 0}, "mean_difference": -0.585, "mean_absolute_difference_as_percent_of_the_mean_size": 14.9, "mean_absolute_difference_in_changes_between_members_as_percent_of_their_mean_size": 20.0}, "rev-vdW-DF2 against r²SCAN+rVV10": {"on_each_member's_sign": {"agree": 2, "disagree": 0}, "on_each_pair's_order": {"agree": 1, "disagree": 0}, "mean_difference": -1.05, "mean_absolute_difference_as_percent_of_the_mean_size": 26.7, "mean_absolute_difference_in_changes_between_members_as_percent_of_their_mean_size": 0.0}, "ωB97M-V against r²SCAN+rVV10": {"on_each_member's_sign": {"agree": 2, "disagree": 0}, "on_each_pair's_order": {"agree": 1, "disagree": 0}, "mean_difference": -0.02, "mean_absolute_difference_as_percent_of_the_mean_size": 0.5, "mean_absolute_difference_in_changes_between_members_as_percent_of_their_mean_size": 13.3}, "RPBE against r²SCAN+rVV10": {"on_each_member's_sign": {"agree": 2, "disagree": 0}, "on_each_pair's_order": {"agree": 1, "disagree": 0}, "mean_difference": -2.32, "mean_absolute_difference_as_percent_of_the_mean_size": 59.1, "mean_absolute_difference_in_changes_between_members_as_percent_of_their_mean_size": 20.0}}}]}